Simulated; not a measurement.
{"material": "amorphous SiO₂/largely crystalline HfO₂ with an oxide layer of Ge, at 3.6×10¹⁴ cations/cm²", "family": "thinner and thicker dipole layers between amorphous silica and largely crystalline hafnia", "design": {"dopant": "Ge", "codopant": null, "share": 50, "cations": 4}, "added_cations_1e14_per_cm2": {"Ge": 3.63}, "method": "Learned potentials made this structure. NEP89 quenched the two films, and PET-MAD relaxed them, and then, with every mass set to 25 u, melted the middle of the stack at 5000 K, held it at 3200 K for 4.5 ps, cooled it to 1400 K in 9 ps and then to 100 K, and relaxed it. r²SCAN at 500 eV (PAW, Γ point, dipole correction) then relaxed it for up to 12 steps, towards 0.12 eV/Å. Atoms tagged 0 stayed where the potentials put them, and those tagged 2 moved as one body. The undoped stacks' and crystalline oxides' values were calculated beforehand in the DFT code, with the same PAW files. A threshold shift is the vacuum step of a blank, which is the same stack with a layer of HfO₂, less this stack's. The blank's layer has as many cations as this one. What HSE06 adds to the blank is taken from a blank with eight. No cell was tested for whether bonds still join the silica to the hafnia.", "check_against_measurements": "At this dose the method failed its check. With La, Al and Y, mean shifts from the blank were 0.165 V off, where predicting no shift gives 0.166, though the three came out in the measured order. From the stack with no layer, which wasn't the check's zero, they were 0.05 V off. The measured values were interpolated or scaled from other doses, and the other elements and quantities are unchecked at this one. No measured shift was compared for Ge.", "limits": "There is no silicon channel, gate metal or fixed charge, and the layer was put at the interface by hand. The potentials have no explicit long-range electrostatics. PET-MAD's energies favour large dipoles more than r²SCAN's do, so it probably exaggerates differences between layers. The slab's free faces can set its gap. The melt's height is fixed by an assumed volume for each oxide, which the added thickness mostly repeats.", "note": "This is one small glass. Its step scatters from glass to glass by 0.6 to 1.2 V, depending on the layer, so only the mean of many is a prediction. A state's shares are as the DFT code divides it among the atoms, and another division would give other shares.", "zero_of_the_shifts": "The blank only adds HfO₂ to HfO₂, which should shift nothing, yet its vacuum step lies 0.21 ± 0.05 V from that of the stack with no layer, for an unknown cause. So the zero of these shifts is unsure by about that much, and those from the blank were mostly more negative than the measured ones.", "threshold_shift_of_all_cells_V": {"mean": 0.013, "standard_error": 0.075, "cells": 125, "mean_from_the_stack_with_no_layer": 0.232}, "r2SCAN": {"vacuum_step_hafnia_less_silica_eV": -1.228, "slab_gap_eV": 3.546, "highest_filled_state_shares": {"Si": 0.0, "O": 0.94, "Hf": 0.06, "Ge": 0.0}, "lowest_empty_state_shares": {"Si": 0.02, "O": 0.43, "Hf": 0.5, "Ge": 0.04}, "threshold_shift_V": -0.936, "largest_force_left_eV_per_angstrom": 0.097, "dopants": {"Ge": {"effective_coordination_number": 4.01, "oxygen_bond_angstrom": 1.749, "share_of_its_oxygens_on_Si": 0.44, "share_of_its_oxygens_on_Hf": 0.56}}, "Si_O_Si_bridges": 42, "oxygens_on_one_Si": 12, "O_O_bonds": 0}, "structure_from_the_learned_potentials": {"cell_angstrom": [10.5, 10.5, 28.0], "elements": "Si Si O O Si O Si O O O O O Si O O O Si O O O O Si O O Si O O O O O Si O O O O O O Si O O Si O O O Si O O O O O O Si O Si O O O Si O Si Si O Si Si Si Si Si O Si O Si O O O O Hf O Hf O O Hf O O Hf Hf Hf O Hf Hf O Hf O O O O O O O O Hf Hf O O O Hf Hf O Hf O O O O O Hf O O Hf Hf O O O Hf O O O O O Hf O O O Hf Hf O O O O Hf Hf Hf O O O O O O Ge O Ge Ge Ge O O O O O", "tags": "111011001010100101001111001110011000111011100111001000000111101000000110222122221111121121111222212122212212221121122211112111211122212211212121111111111111", "positions_angstrom": [[8.943, 9.847, 12.64], [1.408, 5.393, 11.102], [9.576, 7.985, 9.91], [8.092, 8.083, 7.862], [0.338, 3.123, 9.159], [8.017, 8.506, 12.698], [3.524, 4.917, 7.887], [3.116, 3.634, 6.943], [1.621, 9.198, 10.036], [4.098, 6.416, 5.395], [4.156, 3.249, 11.528], [0.769, 2.7, 5.966], [0.396, 8.379, 10.773], [2.774, 8.664, 6.365], [2.64, 6.227, 7.528], [7.95, 1.347, 9.376], [5.498, 5.743, 6.028], [0.846, 4.604, 9.736], [1.29, 6.825, 5.44], [4.812, 10.078, 5.959], [4.11, 8.762, 10.882], [4.242, 4.624, 10.708], [3.045, 5.548, 11.328], [3.293, 0.743, 10.706], [6.309, 0.128, 6.154], [5.06, 5.32, 7.534], [1.87, 7.213, 18.123], [3.408, 7.792, 13.356], [3.542, 4.278, 9.315], [6.863, 2.955, 7.597], [2.055, 2.389, 6.922], [5.406, 1.917, 9.695], [0.943, 6.928, 11.219], [10.346, 6.828, 7.781], [1.585, 2.335, 8.48], [8.13, 5.674, 8.875], [9.017, 10.456, 14.164], [4.825, 0.273, 13.571], [5.277, 1.228, 12.364], [6.619, 6.899, 5.971], [9.87, 1.173, 14.809], [10.336, 2.289, 10.465], [7.987, 6.193, 11.373], [3.594, 10.123, 8.394], [2.75, 7.057, 6.134], [7.912, 3.629, 10.832], [5.777, 5.1, 10.399], [8.389, 0.685, 11.876], [6.418, 1.572, 5.394], [9.166, 7.465, 5.54], [9.446, 1.485, 16.414], [3.431, 10.082, 6.788], [10.021, 4.987, 6.029], [7.791, 7.989, 6.254], [2.642, 0.963, 6.424], [6.151, 4.342, 5.42], [6.517, 0.387, 7.738], [4.612, 8.202, 12.364], [10.361, 9.341, 11.993], [3.15, 9.786, 9.969], [4.51, 1.759, 11.038], [9.66, 3.036, 7.949], [7.428, 5.101, 10.316], [9.029, 7.041, 8.701], [10.364, 6.546, 6.17], [6.956, 3.012, 5.964], [6.589, 1.735, 8.624], [8.534, 3.008, 5.567], [9.867, 3.431, 6.375], [3.984, 2.348, 16.774], [7.382, 7.008, 12.629], [7.341, 9.453, 5.701], [5.983, 7.458, 22.6], [8.376, 9.207, 20.592], [3.176, 0.457, 22.547], [0.267, 4.056, 16.849], [5.654, 2.208, 20.789], [9.792, 0.454, 21.078], [5.983, 0.458, 22.6], [3.126, 9.209, 20.59], [8.382, 9.021, 18.555], [7.064, 4.1, 18.442], [1.445, 2.287, 16.726], [8.248, 2.3, 18.332], [8.402, 5.745, 18.411], [7.127, 9.207, 22.177], [9.596, 7.42, 19.016], [2.804, 2.265, 18.526], [4.541, 7.458, 21.073], [1.8, 4.256, 18.214], [0.605, 0.341, 17.23], [9.595, 3.846, 18.744], [4.306, 0.712, 18.829], [5.654, 5.707, 20.788], [3.125, 2.209, 20.591], [0.734, 0.454, 22.603], [3.125, 5.711, 20.591], [3.192, 10.491, 13.795], [8.424, 3.959, 22.552], [5.659, 7.423, 17.418], [1.879, 5.705, 22.178], [5.983, 3.959, 22.602], [0.404, 9.206, 20.79], [5.449, 9.351, 13.202], [7.128, 5.707, 22.178], [1.879, 2.205, 22.178], [0.847, 0.514, 15.051], [7.128, 2.207, 22.178], [0.733, 3.956, 22.606], [3.174, 3.957, 22.546], [10.062, 9.029, 17.196], [4.587, 8.654, 16.182], [8.375, 2.209, 20.594], [2.929, 8.762, 15.03], [2.346, 2.726, 13.764], [3.175, 7.458, 22.549], [9.791, 7.455, 21.078], [4.542, 3.959, 21.074], [1.445, 0.84, 18.863], [7.771, 6.118, 13.942], [4.451, 7.359, 18.965], [3.146, 5.77, 18.533], [0.403, 5.706, 20.791], [9.982, 2.513, 13.885], [7.148, 7.345, 18.821], [6.649, 9.466, 17.532], [0.403, 2.206, 20.793], [2.782, 1.516, 15.238], [1.31, 7.836, 15.556], [9.174, 0.48, 18.804], [0.735, 7.455, 22.603], [1.88, 9.204, 22.177], [9.791, 3.955, 21.079], [5.053, 0.891, 15.056], [8.424, 7.458, 22.552], [8.424, 0.456, 22.55], [2.717, 10.363, 16.548], [5.113, 0.244, 17.099], [4.543, 0.459, 21.075], [5.489, 3.716, 17.203], [5.654, 9.208, 20.787], [10.077, 6.026, 17.064], [8.375, 5.71, 20.593], [4.258, 3.873, 18.951], [6.172, 4.088, 15.359], [5.778, 7.069, 12.32], [7.572, 5.103, 15.35], [8.762, 4.091, 16.177], [8.648, 2.01, 10.771], [0.882, 3.639, 13.707], [0.526, 7.501, 17.098], [7.306, 6.316, 16.64], [0.676, 4.566, 12.283], [6.529, 1.784, 17.448], [0.924, 4.649, 15.113], [4.587, 5.645, 17.05]]}, "structure_after_r2SCAN": {"cell_angstrom": [10.5, 10.5, 28.0], "elements": "Si Si O O Si O Si O O O O O Si O O O Si O O O O Si O O Si O O O O O Si O O O O O O Si O O Si O O O Si O O O O O O Si O Si O O O Si O Si Si O Si Si Si Si Si O Si O Si O O O O Hf O Hf O O Hf O O Hf Hf Hf O Hf Hf O Hf O O O O O O O O Hf Hf O O O Hf Hf O Hf O O O O O Hf O O Hf Hf O O O Hf O O O O O Hf O O O Hf Hf O O O O Hf Hf Hf O O O O O O Ge O Ge Ge Ge O O O O O", "tags": "111011001010100101001111001110011000111011100111001000000111101000000110222122221111121121111222212122212212221121122211112111211122212211212121111111111111", "positions_angstrom": [[8.966, 9.949, 12.616], [1.393, 5.47, 11.017], [9.569, 8.023, 9.885], [8.092, 8.083, 7.862], [0.347, 3.158, 9.137], [7.988, 8.651, 12.644], [3.524, 4.917, 7.887], [3.116, 3.634, 6.943], [1.604, 9.296, 9.999], [4.098, 6.416, 5.395], [4.163, 3.288, 11.528], [0.769, 2.7, 5.966], [0.391, 8.456, 10.723], [2.774, 8.664, 6.365], [2.64, 6.227, 7.528], [7.926, 1.385, 9.422], [5.498, 5.743, 6.028], [0.866, 4.656, 9.651], [1.29, 6.825, 5.44], [4.812, 10.078, 5.959], [4.101, 8.876, 10.917], [4.222, 4.667, 10.715], [3.019, 5.578, 11.33], [3.264, 0.832, 10.67], [6.309, 0.128, 6.154], [5.06, 5.32, 7.534], [1.857, 7.562, 18.138], [3.371, 7.973, 13.391], [3.536, 4.297, 9.321], [6.863, 2.955, 7.597], [2.055, 2.389, 6.922], [5.363, 1.98, 9.622], [0.999, 7.021, 11.118], [10.346, 6.828, 7.781], [1.585, 2.335, 8.48], [8.13, 5.674, 8.875], [9.095, 10.556, 14.136], [4.856, 0.45, 13.53], [5.349, 1.263, 12.243], [6.619, 6.899, 5.971], [9.876, 1.356, 14.716], [10.327, 2.373, 10.459], [7.926, 6.314, 11.325], [3.594, 10.123, 8.394], [2.75, 7.057, 6.134], [7.875, 3.708, 10.865], [5.744, 5.176, 10.414], [8.411, 0.795, 11.888], [6.418, 1.572, 5.394], [9.166, 7.465, 5.54], [9.446, 1.712, 16.293], [3.431, 10.082, 6.788], [10.021, 4.987, 6.029], [7.791, 7.989, 6.254], [2.642, 0.963, 6.424], [6.151, 4.342, 5.42], [6.517, 0.387, 7.738], [4.596, 8.341, 12.411], [10.361, 9.407, 11.952], [3.137, 9.859, 9.969], [4.506, 1.819, 10.98], [9.66, 3.036, 7.949], [7.392, 5.169, 10.317], [9.029, 7.041, 8.701], [10.364, 6.546, 6.17], [6.956, 3.012, 5.964], [6.589, 1.735, 8.624], [8.534, 3.008, 5.567], [9.867, 3.431, 6.375], [4.008, 2.694, 16.67], [7.376, 7.148, 12.592], [7.341, 9.453, 5.701], [6.017, 7.85, 22.498], [8.409, 9.599, 20.491], [3.209, 0.849, 22.445], [0.308, 4.405, 16.781], [5.688, 2.6, 20.687], [9.826, 0.846, 20.976], [6.016, 0.85, 22.498], [3.16, 9.6, 20.488], [8.394, 9.428, 18.454], [7.084, 4.459, 18.364], [1.459, 2.63, 16.62], [8.29, 2.679, 18.165], [8.422, 6.094, 18.326], [7.16, 9.599, 22.075], [9.656, 7.804, 18.88], [2.824, 2.638, 18.435], [4.575, 7.85, 20.971], [1.858, 4.626, 18.09], [0.661, 0.681, 17.149], [9.645, 4.21, 18.666], [4.332, 1.1, 18.739], [5.688, 6.099, 20.686], [3.159, 2.6, 20.489], [0.767, 0.846, 22.501], [3.159, 6.103, 20.489], [3.214, 10.753, 13.735], [8.457, 4.35, 22.45], [5.702, 7.767, 17.314], [1.912, 6.096, 22.076], [6.016, 4.35, 22.5], [0.437, 9.598, 20.688], [5.424, 9.482, 13.276], [7.162, 6.099, 22.076], [1.912, 2.597, 22.076], [0.893, 0.803, 14.961], [7.161, 2.598, 22.076], [0.767, 4.347, 22.504], [3.207, 4.349, 22.444], [10.055, 9.412, 17.115], [4.583, 8.992, 16.129], [8.409, 2.6, 20.492], [2.911, 9.052, 15.013], [2.286, 3.015, 13.688], [3.209, 7.85, 22.447], [9.824, 7.847, 20.976], [4.576, 4.35, 20.972], [1.472, 1.222, 18.784], [7.881, 6.284, 13.879], [4.499, 7.73, 18.856], [3.185, 6.152, 18.442], [0.437, 6.097, 20.689], [9.913, 2.665, 13.745], [7.204, 7.716, 18.701], [6.657, 9.829, 17.448], [0.436, 2.598, 20.691], [2.812, 1.83, 15.134], [1.314, 8.16, 15.612], [9.198, 0.872, 18.72], [0.768, 7.847, 22.501], [1.913, 9.596, 22.075], [9.824, 4.347, 20.977], [5.086, 1.184, 14.959], [8.458, 7.85, 22.451], [8.458, 0.848, 22.449], [2.736, 10.714, 16.483], [5.127, 0.595, 17.019], [4.576, 0.851, 20.973], [5.5, 4.061, 17.137], [5.687, 9.6, 20.685], [10.082, 6.351, 16.969], [8.409, 6.101, 20.491], [4.285, 4.252, 18.856], [6.176, 4.372, 15.28], [5.756, 7.199, 12.375], [7.602, 5.335, 15.308], [8.75, 4.31, 16.208], [8.642, 2.114, 10.783], [0.768, 3.834, 13.605], [0.48, 7.856, 17.152], [7.331, 6.604, 16.539], [0.544, 4.707, 12.155], [6.543, 2.139, 17.365], [0.766, 4.906, 14.956], [4.612, 6.007, 16.948]]}, "run_times": ["melt and quench of 2 cells with the learned potential PET-MAD, 64 runs (156 atoms): 2,518 to 5,607 s each on 4 vCPUs (AMD EPYC, Intel Xeon).", "r²SCAN relaxation, 128 runs (156 atoms): 89 to 1,239 s each on 16 vCPUs (AMD EPYC, Intel Xeon).", "HSE06 single point, 3 runs (156 atoms): 444 to 1,556 s each on 16 vCPUs (AMD EPYC, Intel Xeon)."]}